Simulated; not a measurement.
{"formula": "Sb2TeSe2", "space_group": "R-3m", "property": "a calculation that gave no result", "of": {"calculation": "band gap's change with temperature"}, "method": {"name": "the non-adiabatic theory of Allen, Heine and Cardona, with r²SCAN's electrons and harmonic phonons from displaced atoms in a supercell", "program": "VASP 6.6.1, and our DFT code for the ground state and the response to a field"}, "notes": ["The remaining notes are on the crystal's structure and ground state.", "Without spin–orbit coupling, a narrow gap in r²SCAN+rVV10 of a compound of Sb, Te, Hg or Tl can be too wide as well as too narrow.", "With spin–orbit coupling a gap in r²SCAN+rVV10 is usually too narrow, so it needn't be nearer the real one than the gap without."], "caution": "The crystal's structure or ground state is in some doubt; see the notes after the results.", "structure": {"cell": {"a": 4.117, "c": 29.584}, "sites": [["Sb", "6c", 0, 0, 0.403], ["Te", "3a", 0, 0, 0], ["Se", "6c", 0, 0, 0.2131]], "relaxed_in": "r²SCAN+rVV10", "starting_structure": "a calculated one from the Materials Project"}, "ground_state": {"method": "r²SCAN+rVV10", "program": "our DFT code", "energy_above_hull_meV_per_atom": 47, "magnetic_order": "none"}, "notes_on_the_results": {"notes": ["In r²SCAN it has an imaginary phonon, of 1i meV, away from Γ, so there are no harmonic vibrations to average over. So soft a mode depends on the functional and the meshes, and needn't mean that the crystal distorts. That phonon's wave vector is (0, 0.5, 1), in the reciprocal axes of the cell that is given. In a first supercell, of 135 atoms, a phonon branch came out imaginary or nearly so between the calculated wave vectors, so the run was repeated in one of 240 atoms, whose result this is. In the first supercell the gap's shifts at a fixed lattice, at 0 and 300 K, were −25 and −12 meV, with a slope of +0.014 meV/K, and may be far off.", "The vibrations are calculated without rVV10, in the cell that was relaxed with it, so this may come from the calculation and not from the crystal.", "The remaining notes are on the crystal's structure and ground state.", "Another structure of this formula, one from the Materials Project in space group R3m, lies 38 meV per atom below the crystal."]}, "run_times": {"this_calculation": ["Our DFT code, r²SCAN single point (5 atoms, 338 k-points): 9 s on 4 vCPUs (AMD EPYC).", "Our DFT code, r²SCAN DFPT permittivity and Born charges with their ground state (5 atoms, 338 k-points, 3,136-point k-mesh for the density and further k-points of its own for the field's response): 43 s on 16 vCPUs (AMD EPYC).", "The learned potential PET-OMAD, relaxation, and quasi-harmonic phonons in supercells (5-atom unit cell): 48 s on 4 vCPUs (Intel Xeon)."]}}